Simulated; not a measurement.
{"formula": "ThNH", "space_group": "F-43m", "property": "refractive index and optical absorption", "method": {"name": "r²SCAN by independent particles, moved to HSE06's gap, without excitons, local fields, phonons or spin–orbit coupling", "program": "dft", "known_error": "In our tests on 54 crystals with direct gaps over 1.2 eV, it missed the refractive index measured below the gap by 3% on average, while Abbe numbers were about a quarter too high, and absorption near the edge was often only half the measured."}, "notes": ["The onsets share the error of HSE06's gap. In our tests on 150 semiconductors to which it gave 1 to 4 eV, HSE06 missed the measured gap by 0.3 eV on average, and was up to about 1 eV too narrow in ionic ones.", "Coordinates of k are in the reciprocal axes of the conventional cell.", "The remaining notes are on the crystal's structure and ground state.", "The gap in r²SCAN is typically 20 to 30% too narrow, by our tests.", "With spin–orbit coupling a gap in r²SCAN is usually too narrow, so it needn't be nearer the real one than the gap without."], "caution": "Some of these results are doubtful; see the notes after them.", "values": {"refractive_index_at_long_wavelengths": 2.54, "electronic_permittivity": 6.43, "refractive_index_at_589_nm": 2.66, "abbe_number": 16, "onset_of_direct_absorption_at_1_per_μm_eV": 4.25, "onset_above_band_gap_eV": 0.83, "onset_of_direct_absorption_at_10_per_μm_eV": 4.25, "direct_absorption_at_589_nm_per_μm": 0, "efficiency_of_an_ideal_solar_cell_0.5_μm_thick_by_direct_absorption_percent": 0.0}, "structure": {"cell": {"a": 5.597}, "sites": [["Th", "4a", 0, 0, 0], ["N", "4c", 0.25, 0.25, 0.25], ["H", "4d", 0.75, 0.75, 0.75]], "relaxed_in": "r²SCAN", "starting_structure": "a calculated one from the Open Quantum Materials Database"}, "ground_state": {"method": "r²SCAN", "program": "dft", "energy_above_hull_meV_per_atom": 0, "magnetic_order": "none"}, "notes_on_the_results": {"notes": ["Every transition is moved up by 0.77 eV, which makes the least direct gap 4.25 eV, as in HSE06. The band gap in HSE06 is 3.42 eV, and without phonons nothing is absorbed between the two.", "The transition across r²SCAN's least direct gap, at a point near k = (1, 0.32, 0), is allowed: its Kane energy 2|p|²/m is 1.40 eV, as a mean over polarisations.", "Up to 11 eV, the mean ε₂, smoothed by 0.1 eV, has peaks of 11 at 4.5 eV, 15 at 5.8 eV, 6.7 at 8.3 eV and 9.9 at 10.8 eV.", "Spin–orbit coupling, which is left out, narrows the least direct gap by 0.54 eV, and may move the onsets by as much. A solar cell's efficiency could be far from this one."]}, "run_times": {"this_property": ["HSE06 single point with band energies (3 atoms, 6×6×6 k-mesh, bands at 5 k-points): 8 s on 16 vCPUs (AMD EPYC).", "r²SCAN single point with independent-particle optics (3 atoms, 7×7×7 k-mesh, 32 bands, k·p interpolation between the k-points): 11 s on 4 vCPUs (Intel Xeon).", "r²SCAN single point with independent-particle optics (3 atoms, 7×7×7 k-mesh, 1 k-point for the optics, 18 empty bands): 4 s on 4 vCPUs (Intel Xeon).", "Together these used 3.1 vCPU-minutes."]}}